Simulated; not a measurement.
{"formula": "NbBO4", "space_group": "I4_1/amd", "property": "Seebeck coefficient against doping and temperature", "of": {"carriers": "electrons"}, "method": {"name": "Boltzmann equation at a constant relaxation time, on r²SCAN's bands with spin–orbit coupling", "program": "The DFT code and BoltzTraP2 26.3.1"}, "notes": ["BoltzTraP2 interpolated the bands from 143 k-points that symmetry leaves distinct, and misses further points near the edges by about 1 meV.", "Each mass is that of one parabolic band with as many electrons and the same conductivity or Seebeck coefficient.", "The values without an axis are for grains of all orientations side by side.", "While one sign of carrier conducts, the coefficient depends on how the relaxation time changes with energy, and not on its length. The second set of values has scattering in proportion to the density of states, which in doped crystals missed measurements by more, nearly always falling short, and sometimes had the wrong sign.", "Doping only moves the Fermi level in the static crystal's bands, which is crude at 10²¹ per cm³. Phonon drag and polarons are left out, and whether the crystal can be so doped or so heated isn't calculated.", "The remaining notes are on the crystal's structure and ground state.", "In a wide-gap oxide of Ti, V, Nb, Ta, Mo or W, the gap in r²SCAN is typically 0 to 15% below the measured edge of absorption, by our tests."], "caution": "Some of these results are doubtful; see the notes after them.", "structure": {"origin_choice": 2, "cell": {"a": 6.238, "c": 5.474}, "sites": [["Nb", "4a", 0, 0.75, 0.125], ["B", "4b", 0, 0.25, 0.375], ["O", "16h", 0, 0.0719, 0.2]], "relaxed_in": "r²SCAN", "starting_structure": "a measured one from the Crystallography Open Database"}, "values": {"net_doping_per_cm3": [1e+18, 1e+19, 1e+20, 1e+21], "seebeck_coefficient_microvolt_per_K": {"300 K": [-753, -555, -357, -166], "600 K": [-822, -624, -426, -229], "900 K": [-852, -653, -455, -256]}, "seebeck_coefficient_with_scattering_by_density_of_states_microvolt_per_K": {"300 K": [-721, -522, -324, -131], "600 K": [-797, -598, -401, -208], "900 K": [-850, -651, -453, -260]}, "seebeck_coefficient_by_axis_microvolt_per_K": {"a": {"300 K": [-768, -569, -371, -175], "600 K": [-827, -629, -430, -231], "900 K": [-853, -654, -456, -256]}, "c": {"300 K": [-720, -522, -325, -140], "600 K": [-808, -610, -412, -221], "900 K": [-848, -650, -452, -255]}}, "conductivity_over_relaxation_time_1e18_per_ohm_m_s": {"300 K": [0.0057, 0.058, 0.58, 6.1], "600 K": [0.006, 0.06, 0.6, 6.1], "900 K": [0.0057, 0.057, 0.57, 5.7]}, "conductivity_over_relaxation_time_by_axis_1e18_per_ohm_m_s": {"a": {"300 K": [0.0059, 0.059, 0.6, 6.8], "600 K": [0.0067, 0.067, 0.68, 6.9], "900 K": [0.0065, 0.065, 0.65, 6.5]}, "c": {"300 K": [0.0054, 0.054, 0.53, 4.8], "600 K": [0.0046, 0.046, 0.46, 4.4], "900 K": [0.0042, 0.042, 0.42, 4.1]}}, "fermi_level_above_the_conduction_band_bottom_eV": {"300 K": [-0.17, -0.11, -0.04, 0.03], "600 K": [-0.38, -0.26, -0.14, 0.0], "900 K": [-0.61, -0.43, -0.25, -0.06]}, "conductivity_mass_in_electron_masses": {"300 K": [4.9, 4.9, 4.9, 4.6], "600 K": [4.7, 4.7, 4.7, 4.7], "900 K": [4.9, 4.9, 4.9, 5.0]}, "seebeck_mass_in_electron_masses": {"300 K": [7.5, 7.5, 7.4, 7.1], "600 K": [6.4, 6.4, 6.4, 6.1], "900 K": [5.3, 5.3, 5.3, 5.1]}, "highest_power_factor_over_relaxation_time_1e10_W_per_m_K2_s": {"300 K": 17, "600 K": 32, "900 K": 37}, "doping_at_that_power_factor_per_cm3": {"300 K": 1e+21, "600 K": 1e+21, "900 K": 1e+21}, "seebeck_coefficient_at_that_power_factor_microvolt_per_K": {"300 K": -166, "600 K": -229, "900 K": -256}, "gap_of_these_bands_eV": 3.11}, "ground_state": {"method": "r²SCAN", "program": "dft", "energy_above_hull_meV_per_atom": 0, "magnetic_order": "none"}, "notes_on_the_results": {"notes": ["The bands have a gap of 3.11 eV, against a gap of 3.11 eV without spin–orbit coupling.", "Within 0.3 eV of their bottom, the conduction bands have minima at Γ (one valley).", "The highest power factor is sought among the dopings of 10¹⁷ to 10²¹ per cm³ that give the coefficient the carriers' own sign, and leave the Fermi level within 0.5 eV of the gap. At 300, 600 and 900 K it is still rising at one of those limits."], "on_the_method": {"known_error": "In our only tests with gaps over 1 eV in r²SCAN, on three oxides and TiCoSb, whose gaps reach 2.2 eV, it fell short of all 14 measured coefficients, typically by a third."}}, "run_times": {"this_property": ["r²SCAN+SOC single point with band energies, 2 runs (12 atoms, 5×5×5 k-mesh): 9 s (bands at 40 k-points) and 12 s (bands at 131 k-points) on 16 vCPUs (AMD EPYC).", "BoltzTraP2, band interpolation and Boltzmann transport (12 atoms, 12 bands, 143 irreducible k-points): 11 s on 4 vCPUs (Intel Xeon).", "BoltzTraP2, band interpolation and search for valleys (12 atoms, 12 bands, 143 irreducible k-points): 3 s on 4 vCPUs (Intel Xeon).", "Together these used 6.5 vCPU-minutes."]}}